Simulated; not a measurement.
{"formula": "LaRh2SnSb", "space_group": "P4/nmm", "property": "band gap", "method": {"name": "HSE06, without phonons or spin–orbit coupling", "program": "dft", "known_error": "In our tests HSE06 closed several narrow gaps, of up to 0.3 eV, and an optical one of 0.75 eV. A zero can also be false where the real crystal has a lower symmetry."}, "notes": ["The run keeps the crystal's symmetry, so it could miss a gap that needs orbitals or charges to order.", "An atomic sphere holds only a third to three quarters of a 4d or 5d ion's spin.", "The remaining notes are on the crystal's structure and ground state.", "The magnetic orders were compared without spin–orbit coupling, which is strong on Rh, and can change which is lowest."], "caution": "The crystal's structure or ground state is in some doubt; see the notes after the results.", "values": {"band_gap_eV": 0.0, "sizes_of_the_largest_moments_within_atomic_spheres_μB": {"Rh": 0.47}}, "structure": {"origin_choice": 2, "cell": {"a": 4.477, "c": 10.82}, "sites": [["La", "2c", 0.25, 0.25, 0.2501], ["Rh", "2a", 0.75, 0.25, 0], ["Rh", "2c", 0.25, 0.25, 0.6328], ["Sn", "2b", 0.75, 0.25, 0.5], ["Sb", "2c", 0.25, 0.25, 0.8699]], "relaxed_in": "r²SCAN", "starting_structure": "a calculated one from the Open Quantum Materials Database"}, "ground_state": {"method": "r²SCAN", "program": "dft", "energy_above_hull_meV_per_atom": 0, "band_gap_eV": 0.0, "band_gap_with_spin_orbit_eV": 0.0, "magnetic_order": "antiferromagnetic", "kind_of_order_is_decided_in_this_method": false}, "notes_on_the_results": {"notes": ["The remaining notes are on the crystal's structure and ground state.", "The magnetic order is undecided, since the lowest states are too close to rank with confidence. DFT often gives a metal weak moments that the real one lacks, so this one's may not be real."]}, "run_times": {"this_property": ["HSE06 single point with band energies (20 atoms, 36 k-points, bands at 9 k-points, spin-polarised): 1.8 min on 32 vCPUs (AMD EPYC).", "HSE06 single point (20 atoms, 36 k-points, spin-polarised): 60 s on 16 vCPUs (AMD EPYC).", "Together these used 73 vCPU-minutes."]}}